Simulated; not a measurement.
{"formula": "V4O3F9", "space_group": "P1", "property": "magnetic ground state among collinear orders", "method": {"name": "r²SCAN+U (U = 1 eV on V)", "program": "dft", "known_error": "On oxides and halides with a U in our tests, it told rightly whether a magnet has a net moment or is an antiferromagnet in 158 of 184, missed measured ordered moments by 0.3 μB on average, and gave an order to 10 of 11 that really have none. Its competing phases and elements may have used any of our builds. Put on one zero, their energies agreed within 0.13 meV per atom in nine of ten, but about one magnetic run in fifty ended in another state."}, "notes": ["The moments are spins alone, and a site's is that within a sphere whose radius is about 0.4 of its atom's shortest bond.", "A label such as V1 counts that element's sites, in the structure's order.", "In our tests on five chlorides and bromides, the gap in r²SCAN with a U was up to 1.5 eV too narrow. We have tested no fluoride, whose gap may be several eV too narrow."], "caution": "Some of these results are doubtful; see the notes after them.", "values": {"magnetic_order": "ferromagnetic", "kind_of_order_is_decided_in_this_method": false, "net_moment_μB_per_formula_unit": 5.0, "magnetisation_T": 0.29, "site_moments_μB": {"V1": 0.85, "V2": 1.38, "V3": 0.82, "V4": 0.85, "V5": 0.83, "V6": 0.88, "V7": 1.35, "V8": 0.82, "O1": -0.15, "O2": -0.15, "O3": -0.17, "O4": -0.18, "O5": -0.18, "O6": -0.18}, "list_of_orders": [{"order": "parallel spins", "energy_meV_per_magnetic_atom": 0}, {"order": "spins opposed in none of the V1–V7 pairs at 3.45 Å, none of the V5–V8 pairs at 3.47 Å, none of the V6–V7 pairs at 3.48 Å, none of the V1–V3 pairs at 3.51 Å, all of the V4–V6 pairs at 3.72 Å and none of the V3–V5 pairs at 3.72 Å", "energy_meV_per_magnetic_atom": 0.4}, {"order": "spins opposed in none of the V1–V7 pairs at 3.45 Å, none of the V5–V8 pairs at 3.47 Å, none of the V6–V7 pairs at 3.48 Å, none of the V1–V3 pairs at 3.51 Å, none of the V4–V6 pairs at 3.72 Å and all of the V3–V5 pairs at 3.72 Å", "energy_meV_per_magnetic_atom": 0.6}, {"order": "spins opposed in none of the V1–V7 pairs at 3.45 Å, none of the V5–V8 pairs at 3.47 Å, none of the V6–V7 pairs at 3.48 Å, none of the V1–V3 pairs at 3.51 Å, all of the V4–V6 pairs at 3.72 Å and all of the V3–V5 pairs at 3.72 Å", "energy_meV_per_magnetic_atom": 1.1}, {"order": "spins opposed in all of the V1–V7 pairs at 3.45 Å, all of the V5–V8 pairs at 3.47 Å, all of the V6–V7 pairs at 3.48 Å, all of the V1–V3 pairs at 3.51 Å, all of the V4–V6 pairs at 3.72 Å and all of the V3–V5 pairs at 3.72 Å", "energy_meV_per_magnetic_atom": 69}]}, "structure": {"cell": {"a": 5.124, "b": 5.29, "c": 17.064, "alpha": 89.1, "beta": 81.83, "gamma": 61.17}, "sites": [["V", "1a", 0, 0, 0], ["V", "1a", 0.0147, 0.5127, 0.5066], ["V", "1a", 0.2263, 0.4231, 0.1251], ["V", "1a", 0.2473, 0.8662, 0.6316], ["V", "1a", 0.4726, 0.796, 0.2567], ["V", "1a", 0.506, 0.2391, 0.7625], ["V", "1a", 0.7571, 0.6554, 0.8822], ["V", "1a", 0.7851, 0.1598, 0.3807], ["O", "1a", 0.0506, 0.6969, 0.0711], ["O", "1a", 0.114, 0.977, 0.2952], ["O", "1a", 0.1143, 0.6843, 0.5909], ["O", "1a", 0.5434, 0.9726, 0.8187], ["O", "1a", 0.9114, 0.3444, 0.4236], ["O", "1a", 0.9371, 0.8458, 0.9256], ["F", "1a", 0.04, 0.2099, 0.5726], ["F", "1a", 0.0758, 0.4882, 0.7933], ["F", "1a", 0.0825, 0.1756, 0.0905], ["F", "1a", 0.4292, 0.1029, 0.6703], ["F", "1a", 0.4305, 0.2865, 0.4641], ["F", "1a", 0.4376, 0.8015, 0.971], ["F", "1a", 0.4382, 0.5969, 0.1685], ["F", "1a", 0.4778, 0.0837, 0.1876], ["F", "1a", 0.4803, 0.5773, 0.6996], ["F", "1a", 0.543, 0.4531, 0.3153], ["F", "1a", 0.584, 0.23, 0.0436], ["F", "1a", 0.5796, 0.4412, 0.8452], ["F", "1a", 0.597, 0.7368, 0.5487], ["F", "1a", 0.6122, 0.9299, 0.3369], ["F", "1a", 0.9237, 0.5541, 0.2169], ["F", "1a", 0.9345, 0.0623, 0.7208], ["F", "1a", 0.986, 0.8178, 0.441], ["F", "1a", 0.9938, 0.321, 0.9444]], "relaxed_in": "r²SCAN+U (U = 1 eV on V)", "starting_structure": "a calculated one from the Materials Project"}, "ground_state": {"method": "r²SCAN+U", "program": "dft", "energy_above_hull_meV_per_atom": 1}, "notes_on_the_results": {"notes": ["By their coarse meshes of k-points, the list's energies can be several meV off.", "The magnetic order is undecided, since the lowest states are too close to rank with confidence. One of them has opposed spins and no net moment, and the values are for another. The pairs that O or F bridges at over 140° are V–O–V at 3.45 to 3.53 Å (154 to 160°); and V–F–V at 3.67 to 3.85 Å (143 to 158°).", "This is the lowest state found from 54 collinear starts. The list's distances and energies, per V, are from rougher runs with fewer k-points, on the structure relaxed from parallel spins. An order that turns over less often, as with two layers up and two down, or unevenly, as with one spin in four, lies closer to parallel spins, at +0.4 meV per V in the rougher runs, but isn't counted as the best other state. At least one more order whose period is longer than the shortest in its direction lies closer too, and isn't counted either. The list leaves out further states, from +8.2 up.", "The electrons with a U may settle in several states, and this is the lowest that a search found in this cell."]}}